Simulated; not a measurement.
{"formula": "Nb2Mn3Pt", "space_group": "P6_3/mmc", "property": "magnetocrystalline anisotropy and orbital moments", "method": {"name": "r²SCAN with spin–orbit coupling, in the projected form, by second variation, summed by tetrahedra, without the spins' canting", "program": "dft", "known_error": "On 20 ferromagnetic metals in our tests, given their measured structures and orders, it had the measured easy direction for 16 and the anisotropy constant within a factor of two for 10, but another order can reverse its sign. r²SCAN has no unique form for spins that can tilt. On 60 random magnets with small cells, in the DFT code but with smearing, older PAW data and coarser k-meshes, the spin–orbit part in its multicollinear form, which we trust less, differed from the projected form's by a median of 21%, and had the other sign for 6."}, "notes": ["These values belong to the calculated collinear order, which may well not be the real one, and another order would have others.", "With so heavy an element, second variation can be a third off a self-consistent result.", "The anisotropy is for 0 K, and includes the dipolar energy. We haven't tested the orbital moments against measurements.", "The remaining notes are on the crystal's structure and ground state.", "A non-collinear magnetic order, of which none was calculated, may be lower.", "r²SCAN can give a metal moments that are too large, or that the real one lacks, and can choose the wrong order.", "r²SCAN's large moments on Mn made several metals' volumes over 5% too large in our tests."], "caution": "The crystal's structure or ground state is in some doubt; see the notes after the results.", "values": {"anisotropy_constant_MJ_per_m3": 1.53, "anisotropy_energy_meV_per_magnetic_atom": 0.29, "easy_axis": "[1 −2 0]", "hard_axis": "c", "direction_is_clear_of_the_k_point_error": true, "orbital_moments_μB": {"spins along [1 −2 0]": {"Nb": -0.007, "Mn": 0.025, "Pt": 0.006}, "spins along [1 0.79 0]": {"Nb": -0.004, "Mn": 0.021, "Pt": 0.006}}}, "structure": {"cell": {"a": 5.049, "c": 8.276}, "sites": [["Nb", "4f", "1/3", "2/3", 0.0637], ["Mn", "6h", 0.8274, 0.6548, 0.25], ["Pt", "2a", 0, 0, 0]], "relaxed_in": "r²SCAN", "starting_structure": "a calculated one from the Alexandria database"}, "ground_state": {"method": "r²SCAN", "program": "dft", "energy_above_hull_meV_per_atom": null, "magnetic_order": "antiferromagnetic"}, "notes_on_the_results": {"notes": ["In the calculated order, spins are opposed in 2/3 of the Mn–Mn pairs at 2.43 Å and in 2/3 at 2.61 Å. The real crystal's pattern can be another.", "Spin–orbit coupling is added to the collinear state by second variation. In r²SCAN the spin moments within atomic spheres are Nb ±0.20; Mn ±3.23, ±3.20 and ±3.10; Pt ±0.05 μB.", "The easiest direction is [1 −2 0]. Spins along [1 0.79 0] cost 0.291 meV per magnetic atom more, and along c, the hardest, 0.450. The barrier between the first two is K = 1.53 MJ/m³, to within about 0.09 from the k-points and how they are summed. The order has less symmetry than the crystal, and this is for the domain whose spins are reversed by the shortest step along [110] and kept by that along a.", "In meV per magnetic atom, the energy along [1 0.79 0] less that along [1 −2 0] is made of +0.285 from spin–orbit coupling in second variation with smearing, +0.024 from removing the smearing and −0.018 from the dipolar fields between the atoms (without a sample's shape). Half the change in each element's spin–orbit energy is Nb +0.117, Mn −0.003, Pt +0.164. That splits what two elements cause together equally between them, and would add up to the first part if second order were exact.", "Orbital moments are means over a site's atoms, projected on orthogonalised (Löwdin) atomic orbitals, in second variation, and positive where parallel to the atom's spin.", "The dipolar part is summed over the spin density of the run without spin–orbit coupling. It leaves out each atom's field on itself, taking an atom to be all the points that lie nearest to it. With touching spheres as the atoms, it would be −0.019 meV per magnetic atom, in place of −0.018.", "In its projected form, r²SCAN sees the spin density only along the direction that is being tested, so a tilt of the spins away from that direction has no exchange field. Symmetry lets the spins cant when they lie along some of these directions. The projected form leaves out the energy of that canting, which can exceed the whole anisotropy, and reverse its sign.", "The finest k-mesh has 864 points. The directions' energies are summed on it by tetrahedra, which have no smearing but converge more slowly with the k-mesh. The density, the spin and orbital moments and the elements' shares have a Gaussian smearing of 0.1 eV. The PAW data and the cutoff, of 627 eV, are the defaults of the DFT code.", "The remaining notes are on the crystal's structure and ground state.", "In its magnetic order, a distortion strains the crystal by up to 1.2% and shifts atoms by up to 0.09 Å, which is averaged out in the structure that is given.", "The energy above the hull isn't given."]}, "run_times": {"this_property": ["r²SCAN single point (24 atoms, 108 k-points, spin-polarised): 48 s on 16 vCPUs (Intel Xeon).", "NumPy and SciPy, dipolar sum over the spin density: 10 s on 16 vCPUs (Intel Xeon).", "r²SCAN single point with force-theorem magnetic anisotropy, continued from the converged state (24 atoms, 108 k-points, 864-point k-mesh for the non-self-consistent bands, spin-polarised): 10 min on 16 vCPUs (Intel Xeon).", "Together these used 3.0 vCPU-hours."]}}